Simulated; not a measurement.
{"formula": "SrZnMnSe3", "space_group": "Cmcm", "property": "altermagnetism and spin splitting", "method": {"name": "r²SCAN", "program": "dft", "known_error": "Its classing of a given order agreed with a second analysis for all 137 antiferromagnets in our tests, so it is as sure as the calculated order and structure."}, "notes": ["The remaining notes are on the crystal's structure and ground state.", "r²SCAN can choose the wrong magnetic order, or give one to a crystal that really has none."], "caution": "Some of these results are doubtful; see the notes after them.", "structure": {"cell": {"a": 4.03, "b": 13.583, "c": 10.406}, "sites": [["Sr", "4c", 0, 0.2429, 0.25], ["Zn", "4c", 0, 0.5263, 0.25], ["Mn", "4a", 0, 0, 0], ["Se", "4c", 0, 0.9203, 0.25], ["Se", "8f", 0, 0.3688, 0.5616]], "relaxed_in": "r²SCAN", "starting_structure": "a calculated one from the Open Quantum Materials Database"}, "values": {"is_altermagnet": false, "largest_spin_moment_within_a_sphere_μB": 4.48, "best_other_order_less_best_altermagnet_meV_per_magnetic_atom": -0.2}, "ground_state": {"method": "r²SCAN", "program": "dft", "energy_above_hull_meV_per_atom": 86, "magnetic_order": "antiferromagnetic"}, "notes_on_the_results": {"notes": ["In the calculated order, spins are parallel out to 4.03 Å, and opposed in all of the Mn–Mn pairs at 5.20 Å and in all at 6.58 Å. The real crystal's pattern can be another.", "It isn't an altermagnet, since a translation takes one spin's atoms to the other's, which makes the two spins' bands the same at every k-point. Of the orders that were searched, the best altermagnet lies within 0.5 meV per Mn of it, which is too close to rank. That compares the best order of each sort on the structure and k-points of the search's rougher runs, and so leaves out what each gains by relaxing.", "The remaining notes are on the crystal's structure and ground state.", "Without a U, the gap in r²SCAN of a compound with moments on an open d shell can be several times too narrow."]}}